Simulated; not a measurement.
{"formula": "TiCr2", "space_group": "P6_3/mmc", "property": "orbital make-up of the electronic states", "method": {"name": "r²SCAN, with Löwdin's projections of the states", "program": "our DFT code", "known_error": "In our tests on 61 crystals, our DFT code and VASP agreed within 0.05 eV on a centre and 1 point on a share nine times in ten, but another choice of orbitals often changes a share by 10 to 60% of itself, and typically moves a centre by 0.1 eV, or by 0.3 for an early metal's d and 0.7 for a metal's p."}, "notes": ["Our DFT code projects the states on free atoms' orbitals, made orthogonal by Löwdin's method, and our own script averages over energy, so counts and shares are approximate.", "A shell's centre is the mean energy of the middle 80% of its filled states, over all its element's atoms, and its marks are the means around their 10% and 90% points. Its count includes its share of the bonds, so a formally empty shell has one too.", "Energies are from the Fermi level, and states are counted down to −17 eV. A shell may have gaps between its marks, so its centre is a mean and needn't be a level. Weight in a distant band can pull a mark far out, and the centre too.", "Densities of states are of both spins, and are converged to about 5%, except beside narrow peaks and in dips. Those at the Fermi level are averaged over about 0.1 eV, so beside a steep edge they take in its tail.", "The rest of the states lies in shells that aren't named, such as most elements' outer s, or in no orbital, as between the atoms. Most metals' empty p shells aren't projected on, so their neighbours' counts and shares take in part of that weight.", "The remaining notes are on the crystal's structure and ground state.", "A real form can lie above another if it is made at high pressure or temperature. DFT can also misrank two forms, as r²SCAN puts rutile above anatase, and hcp Co above bcc.", "r²SCAN puts the magnetic metals Cr, Fe and Co too low in energy beside many of their compounds, so one that has been made can seem unstable, most of all where that element is among its competing phases."], "caution": "The crystal's structure or ground state is in some doubt; see the notes after the results.", "structure": {"cell": {"a": 4.836, "c": 15.685}, "sites": [["Ti", "4e", 0, 0, 0.0947], ["Ti", "4f", "1/3", "2/3", 0.1564], ["Cr", "4f", "1/3", "2/3", 0.6235], ["Cr", "6g", 0.5, 0, 0], ["Cr", "6h", 0.8365, 0.673, 0.25]], "relaxed_in": "r²SCAN", "starting_structure": "a measured one from the Crystallography Open Database"}, "values": {"filled_shells": {"Ti 3d": {"electrons_per_atom": 2.8, "centre_eV": -1.39, "lower_mark_eV": -3.2, "upper_mark_eV": -0.4}, "Cr 3d": {"electrons_per_atom": 5.2, "centre_eV": -1.77, "lower_mark_eV": -3.3, "upper_mark_eV": -0.6}}, "states_at_the_fermi_level_per_eV_per_atom": 0.52, "mean_states_per_eV_per_atom_in_ranges_from_the_fermi_level": {"−1.5 to 0 eV": 1.53, "−0.3 to 0 eV": 0.55, "0 to 0.3 eV": 0.5, "0 to 1.5 eV": 1.03}, "shares_at_the_fermi_level_percent": {"Cr 3d": 70, "Ti 3d": 20, "the rest": 10}, "states_at_the_fermi_level_per_eV_per_atom_of_its_element": {"Ti 3d": 0.31, "Cr 3d": 0.54}}, "ground_state": {"method": "r²SCAN", "program": "our DFT code", "energy_above_hull_meV_per_atom": 91, "magnetic_order": "none"}, "notes_on_the_results": {"notes": ["Within 1.5 eV of the Fermi level the density of states, per eV and atom and averaged over about 0.1 eV, is highest (2.21) at −0.85 eV. It stays above half of that from −2.03 to −0.43 eV, which reaches beyond those 1.5 eV. Within 1.5 eV of the Fermi level it is lowest (0.50) at +0.20 eV.", "The remaining notes are on the crystal's structure and ground state.", "Its volume ends 6% smaller than in the measured structure from which it began, which is beyond the usual error.", "Another structure of this formula, one from the Materials Project in space group Fd-3m, lies 9 meV per atom below the crystal."]}, "run_times": {"this_property": ["Our DFT code, r²SCAN single point with density of states (24 atoms, 243 k-points, 1,280-point k-mesh for the density of states): 45 s on 16 vCPUs (AMD EPYC)."]}}